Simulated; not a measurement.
{"formula": "Rh3Pt", "space_group": "C2/m", "property": "Bader charges", "method": {"name": "r²SCAN, with Bader's analysis of the density", "program": "our DFT code", "known_error": "In our tests on over 100 crystals, our DFT code's and VASP's mean charges of an element differed by 0.01 e in the median, and by about 0.3 e at most, in perchlorates, where our DFT code's match a calculation with all the electrons."}, "notes": ["A Bader charge is not an oxidation state: in a salt it's usually smaller, and in an alloy it also counts how the atoms share the space.", "Our own script averages the atoms' charges, and gives any maximum of the density on a bond between two like atoms of a non-metal or metalloid to those atoms.", "Electrons between the atoms, as in an electride, count as an atom's unless the density has a maximum there.", "The values leave out spin–orbit coupling."], "caution": "The crystal's structure or ground state is in some doubt; see the notes after the results.", "values": {"mean_charges_e": {"Rh": 0.08, "Pt": -0.25}, "mean_basin_volumes_Å3": {"Rh": 13.6, "Pt": 15.5}}, "structure": {"cell": {"a": 8.996, "b": 2.711, "c": 4.7, "beta": 100.03}, "sites": [["Rh", "2a", 0, 0, 0], ["Rh", "4i", 0.2524, 0, 0.7546], ["Pt", "2d", 0, 0.5, 0.5]], "relaxed_in": "r²SCAN", "starting_structure": "a calculated one from the Alexandria database"}, "ground_state": {"method": "r²SCAN", "program": "our DFT code", "energy_above_hull_meV_per_atom": 8, "magnetic_order": "none"}, "notes_on_the_results": {"notes": ["The remaining notes are on the crystal's structure and ground state.", "The crystal lies 8 meV per atom above another structure of this formula, one from the Materials Project in space group I4/mmm."]}, "run_times": {"this_property": ["Our DFT code, r²SCAN single point with Bader charges (4 atoms, 3,456 k-points): 18 s on 16 vCPUs (Intel Xeon)."]}}